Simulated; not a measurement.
{"formula": "Ag2BiAsTe4", "space_group": "P2/m", "property": "band gap", "method": {"name": "HSE06, without phonons or spin–orbit coupling, but for the values that name the coupling", "program": "dft", "known_error": "In our tests HSE06 closed several narrow gaps, of up to 0.3 eV, and an optical one of 0.75 eV. A zero can also be false where the real crystal has a lower symmetry."}, "notes": ["The calculation keeps the crystal's symmetry, so it could miss a gap that needs orbitals or charges to order, or atoms to pair.", "The remaining notes are on the crystal's structure and ground state.", "r²SCAN+rVV10 puts Cu's and Ag's filled d levels too high, so such a compound's gap is typically 0.6 to 1.1 eV too narrow, and can close."], "values": {"band_gap_eV": 0.0, "band_gap_with_spin_orbit_eV": 0.0}, "structure": {"cell": {"a": 7.286, "b": 4.275, "c": 7.422, "beta": 109.68}, "sites": [["Ag", "1a", 0, 0, 0], ["Ag", "1f", 0, 0.5, 0.5], ["Bi", "1e", 0.5, 0.5, 0], ["As", "1g", 0.5, 0, 0.5], ["Te", "2m", 0.2391, 0, 0.733], ["Te", "2n", 0.2483, 0.5, 0.263]], "relaxed_in": "r²SCAN+rVV10", "starting_structure": "a calculated one from the Alexandria database"}, "ground_state": {"method": "r²SCAN+rVV10", "program": "dft", "energy_above_hull_meV_per_atom": 43, "band_gap_eV": 0.0, "band_gap_with_spin_orbit_eV": 0.0, "magnetic_order": "none"}, "notes_on_the_results": {"notes": ["The valence and conduction bands overlap, by at least 0.34 eV.", "When HSE06 is made self-consistent with spin–orbit coupling, any gap is still under 0.05 eV."]}, "run_times": {"this_property": ["HSE06 single point with band energies (8 atoms, 80 k-points, bands at 11 k-points): 31 s on 16 vCPUs (AMD EPYC).", "HSE06 single point (8 atoms, 80 k-points): 21 s on 16 vCPUs (AMD EPYC).", "HSE06+SOC single point with band energies (8 atoms, 80 k-points, bands at 2 k-points): 2.9 min on 32 vCPUs (AMD EPYC).", "Together these used 1.8 vCPU-hours."]}}